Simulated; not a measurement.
{"formula": "Sr2YRuO6", "space_group": "P2_1/c", "property": "surface energy and band edges", "of": {"face": "(0 1 0)", "termination": "O, with O at 0.18 Å and Sr at 1.14 Å beneath it as cut"}, "method": {"name": "r²SCAN on a slab, with HSE06 for the band edges that are marked so", "program": "dft", "known_error": "Magnets with a gap are untested, and on ten faces of other crystals ionisation energies were on average 0.8 eV too low in r²SCAN and 0.4 eV off in HSE06, and up to 1.7 and 1.1 too low."}, "notes": ["The slab was started in the crystal's magnetic order, and no other was tried at the face.", "The band edges are the crystal's own, and leave out the face's states in the gap.", "The moments are sizes, for each element's outermost atoms, however deep those lie. Each is within a sphere whose radius is about 0.4 of its atom's shortest bond, so a change in that bond at the face changes the value by that alone.", "The cut breaks 12.7 Sr–O (2.65 to 2.78 Å), 4.2 Ru–O (1.96 Å) and 4.2 Y–O (2.22 Å) bonds per nm², besides 4.2 Sr–O (3.24 Å) contacts, for the two new faces together.", "The slab's atoms weren't shaken in DFT, so any distortion that orders the orbitals at the face may have been missed. In our tests with a U on six faces whose ions have a choice of orbitals, shaking lowered two surface energies, by 12 and 23%.", "The slab is bare and stoichiometric. A learned potential (PET-OMat) chose its cut and starting positions, from which r²SCAN relaxed it, with its middle held. A reconstruction may have been missed.", "The remaining notes are on the crystal's structure and ground state.", "r²SCAN can choose the wrong magnetic order, or give one to a crystal that really has none."], "caution": "The crystal's structure or ground state is in some doubt; see the notes after the results.", "values": {"surface_energy_J_per_m2": 1.32, "ionisation_energy_eV": 5.56, "electron_affinity_eV": 4.45, "ionisation_energy_hse06_eV": 6.56, "electron_affinity_hse06_eV": 4.17, "gap_at_face_eV": 0.87, "filled_surface_states_above_valence_top_eV": 0.24, "tensile_surface_stress_averaged_over_directions_N_per_m": 0.4, "outer_atoms_move_out_from_slab_middle_A": {"O": -0.35}, "moment_within_spheres_of_topmost_atoms_μB": {"Ru": 1.36}, "their_moment_within_spheres_in_the_crystal_μB": {"Ru": 1.6}}, "structure": {"cell": {"a": 5.767, "b": 5.808, "c": 9.969, "beta": 124.98}, "sites": [["Sr", "4e", 0.2585, 0.0338, 0.7508], ["Y", "2a", 0, 0, 0], ["Ru", "2d", 0.5, 0, 0.5], ["O", "4e", 0.1944, 0.0176, 0.2667], ["O", "4e", 0.2694, 0.6999, 0.0375], ["O", "4e", 0.3425, 0.2302, 0.0394]], "relaxed_in": "r²SCAN", "starting_structure": "a calculated one from the Materials Project", "slab": {"atoms": 60, "thickness_A": 17.4, "surface_cell": {"a": 5.77, "b": 8.17, "gamma": 90.4}}}, "ground_state": {"method": "r²SCAN", "program": "dft", "energy_above_hull_meV_per_atom": 0, "magnetic_order": "antiferromagnetic"}, "notes_on_the_results": {"notes": ["The remaining notes are on the crystal's structure and ground state.", "Without a U, the gap in r²SCAN of a compound with moments on an open d shell can be several times too narrow.", "The ground state leaves out spin–orbit coupling, which is strong on Ru, and can change or remove the moments, and with them the order and any gap."]}, "run_times": {"this_property": ["The learned potential PET-OMat, first guess at the structure, which DFT may not use (20 atoms): 9 s on 4 vCPUs (AMD EPYC).", "The learned potential PET-OMat, screening and relaxations of candidate slabs, 3 runs (at most 96 atoms): from 96 s (1 face) to 6.5 min (14 faces) on 16 vCPUs (AMD EPYC), summing to 10 min.", "r²SCAN single point, 8 runs (spin-polarised): from 15 s (20 atoms, 48 k-points) to 5.8 min (60 atoms, 25 k-points, cell with vacuum) on 16 vCPUs, summing to 13 min.", "r²SCAN relaxation in a fixed cell, 2 runs (40 atoms, spin-polarised, cell with vacuum, 6 steps): 55 s (6 k-points) and 56 s (9 k-points) on 16 vCPUs (AMD EPYC).", "r²SCAN relaxation in a fixed cell (40 atoms, 6 k-points, spin-polarised, cell with vacuum, 7 steps): 2.2 min on 4 vCPUs (Intel Xeon 6975P-C).", "r²SCAN single point, 6 runs (spin-polarised): from 19 s (20 atoms, 60 k-points) to 5.3 min (40 atoms, 25 k-points, cell with vacuum) on 4 vCPUs, summing to 14 min.", "r²SCAN relaxation in a fixed cell, 3 runs (60 atoms, spin-polarised, cell with vacuum): from 92 s (6 k-points, 7 steps) to 5.4 min (16 k-points, 7 steps) on 16 vCPUs (Intel Xeon), summing to 8.9 min.", "r²SCAN single point with band energies, 4 runs (spin-polarised): from 11 s (20 atoms, 30 k-points, bands at 1 k-point) to 4.8 min (60 atoms, 12 k-points, bands at 29 k-points, cell with vacuum) on 16 vCPUs (Intel Xeon), summing to 13 min.", "HSE06 single point with band energies (20 atoms, 30 k-points, bands at 4 k-points, spin-polarised): 26 s on 16 vCPUs (AMD EPYC).", "HSE06 single point, 3 runs (40 atoms, spin-polarised, cell with vacuum): from 98 s to 3.9 min (both of those: 6 k-points) on 16 vCPUs, summing to 9.3 min.", "Together these used 16 vCPU-hours.", "These runs were for 3 cuts of its faces together."]}}